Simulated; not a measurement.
{"formula": "Au2S", "space_group": "Pn-3m", "property": "dielectric response", "method": {"name": "r²SCAN perturbation theory, at 0 K", "program": "dft"}, "notes": ["The indices and the reflectance, at normal incidence, hold well below the gap and above the vibrations, and the polarisability is by Clausius and Mossotti's relation.", "Tensors have x along a and y in the plane of a and b, and a Born tensor is that of the atom at its site's listed position, with a row for each direction of the field.", "The listed frequencies are harmonic, at Γ and transverse, with each degenerate set given once. Stability away from Γ wasn't calculated.", "The values leave out spin–orbit coupling.", "The remaining notes are on the crystal's structure and ground state.", "The gap in r²SCAN is typically 20 to 30% too narrow, by our tests.", "With spin–orbit coupling a gap in r²SCAN is usually too narrow, so it needn't be nearer the real one than the gap without."], "caution": "Some of these results are doubtful; see the notes after them.", "values": {"static_permittivity": 6.89, "electronic_permittivity": 6.76, "ionic_permittivity": 0.13, "refractive_index": 2.6, "principal_refractive_indices": [2.601, 2.601, 2.601], "birefringence": 0.0, "reflectance_below_the_gap": 0.198, "electronic_polarisability_Å3_per_formula_unit": 11.6, "static_permittivity_tensor": [[6.89, 0, 0], [0, 6.89, 0], [0, 0, 6.89]], "electronic_permittivity_tensor": [[6.76, 0, 0], [0, 6.76, 0], [0, 0, 6.76]], "born_charges_e": [{"site": "Au", "mean": 0.05, "tensor": [[0.05, 0.33, 0.33], [0.33, 0.05, 0.33], [0.33, 0.33, 0.05]]}, {"site": "S", "mean": -0.09}], "infrared_active_frequencies_cm-1": [96, 399], "permittivity_that_each_adds": [0.13, 0.0], "other_optical_frequencies_cm-1": [30, 72, 164, 374], "highest_polar_longitudinal_frequency_cm-1": 399}, "structure": {"origin_choice": 2, "cell": {"a": 5.279}, "sites": [["Au", "4b", 0, 0, 0], ["S", "2a", 0.25, 0.25, 0.25]], "relaxed_in": "r²SCAN", "starting_structure": "a measured one from the Crystallography Open Database"}, "ground_state": {"method": "r²SCAN", "program": "dft", "energy_above_hull_meV_per_atom": 0, "magnetic_order": "none"}, "notes_on_the_results": {"notes": ["The k-mesh may be coarse for the vibrations. It wasn't refined further, since a small error in their forces would change the static permittivity by under 4%.", "Of the 0.13 that the ions add to the mean permittivity, 0.13 comes from the vibration at 96 cm⁻¹ (kinetic energy 94% Au). The polar vibrations' mean frequency, weighted by what each adds and taken over inverse squares, is 97 cm⁻¹.", "The lowest optical vibration's kinetic energy is 100% Au, and the highest one's 87% S and 13% Au.", "The structure's symmetry forbids piezoelectricity.", "The remaining notes are on the crystal's structure and ground state.", "Its volume ends 16% larger than in the measured structure from which it began, which is beyond the usual error."], "on_the_method": {"known_error": "In our tests against measurements, in r²SCAN, electronic permittivities over 5, in transition metals' compounds, were typically 16% too high (12 crystals), and static ones under 20 in those compounds were 13% off (10, mostly measured at room temperature)."}}, "run_times": {"this_property": ["r²SCAN DFPT Γ-point phonons, permittivity and Born charges with their ground state (6 atoms, 5×5×5 k-mesh, 5×5×5 k-mesh for the density and further k-points of its own for the field's response): 28 s on 4 vCPUs (AMD EPYC 9R45)."]}}